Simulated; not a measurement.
{"formula": "Bi2Ge2O7", "space_group": "C2/m", "property": "vacancy", "of": {"defect": "Bi vacancy", "charge": 0}, "method": {"name": "r²SCAN supercell, relaxed in a fixed cell", "program": "dft", "known_error": "In 25 pure metals the vacancy's energy was 0.3 eV from the measured one on average and up to 1.1 eV off, and five vacancies other than O's in compounds with a gap were 0.2 to 1.1 eV too low; no alloy or metallic compound was checked, and of magnetic compounds only two oxides, whose O vacancies were 0.3 and 0.9 eV too high."}, "notes": ["Only the neutral defect was calculated, though in a crystal with a gap a charged one may cost less.", "The values leave out spin–orbit coupling.", "The remaining notes are on the crystal's structure and ground state.", "With spin–orbit coupling a gap in r²SCAN is usually too narrow, so it needn't be nearer the real one than the gap without."], "caution": "The crystal's structure or ground state is in some doubt; see the notes after the results.", "structure": {"cell": {"a": 7.324, "b": 9.102, "c": 4.935, "beta": 99.45}, "sites": [["Bi", "4g", 0, 0.2992, 0], ["Ge", "4i", 0.2296, 0, 0.4336], ["O", "2c", 0, 0, 0.5], ["O", "4i", 0.3816, 0, 0.7513], ["O", "8j", 0.2614, 0.1588, 0.2494]], "relaxed_in": "r²SCAN", "starting_structure": "a calculated one, made by putting other elements into a structure from the Materials Project or the Crystallography Open Database and relaxing it with the learned potential PET-OMat"}, "values": {"formation_energy_with_its_atom_put_in_its_element_eV": null, "element_as": null, "change_of_net_moment_muB": null}, "ground_state": {"method": "r²SCAN", "program": "dft", "energy_above_hull_meV_per_atom": 48, "magnetic_order": "none"}, "notes_on_the_results": {"notes": ["Its energy isn't settled. Of the 52 atoms over 5.0 Å away, it moves 1 by more than the 0.5 Å that is allowed. The largest such move is O's 0.57 Å, so the supercell may be too small for it, or the crystal unstable. The crystal itself has a lower form, into which the defect lets it relax. With the atom put back, the supercell of 88 atoms relaxes to 4 meV per atom under the crystal, or 0.38 eV in all. There O has moved furthest, by 0.66 Å, and to within 0.1 Å the space group is P2/c. In a supercell of 88 atoms that repeats every 11.3 Å, the calculation gave 6.11 eV for the vacancy, against rhombohedral Bi (space group R-3m). That is after 0.16 eV was taken off, by an estimate, for electrons or holes that crowd the bands. The vacancy is set against the supercell relaxed without it, which lies 0.38 eV under the undistorted crystal. A lone vacancy's energy in this crystal may be very different, so nothing here counts as a value. A learned potential (PET-OMat) finds the crystal itself ready to distort, as DFT does, so DFT started from the undistorted crystal. There was no general search for other minima, and one may be lower. Seven further starting structures for DFT had a new bond between two of the vacancy's anions, or one anion moved into the empty site. One of the first kind gave the lowest form, though those anions moved apart again. Its lead over the other forms may include the crystal's own gain.", "The remaining notes are on the crystal's structure and ground state.", "Learned potentials relaxed some other structures of this formula and put them higher, and DFT didn't calculate them, so one may still be lower.", "Without spin–orbit coupling, a wide gap in r²SCAN of an oxide of Bi is typically within about 10% of the measured edge of absorption."]}, "run_times": {"this_property": ["The learned potential PET-OMat, relaxations of a supercell with a vacancy (87 atoms, 1 defect position): 2.0 min on 16 vCPUs (AMD EPYC).", "r²SCAN relaxation in a fixed cell, 15 runs (4 k-points): from 42 s (88 atoms, 9 steps) to 3.5 min (87 atoms, 32 steps) on 16 vCPUs (AMD EPYC), summing to 23 min.", "r²SCAN single point, 20 runs: from 28 s (87 atoms, 4 k-points, spin-polarised) to 2.0 min (87 atoms, 18 k-points, spin-polarised) on 16 vCPUs (AMD EPYC), summing to 15 min.", "r²SCAN single point, 2 runs (11 atoms): 6 s (32 k-points) and 12 s (144 k-points) on 4 vCPUs (AMD EPYC).", "Together these used 11 vCPU-hours.", "Its runs, timed or not, include those on the perfect crystal, but not any shared ones behind its element's energy."]}}